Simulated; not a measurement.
{"formula": "GaV2O5", "space_group": "P-1", "property": "a calculation that gave no result", "of": {"calculation": "a slab", "settings": {"faces": 3, "most_electrons": 3000, "hybrid_electrons": 1200, "states": true, "thickness": 12, "hybrid": true}, "face": "(0 0 1)", "cut": "1 of 2"}, "method": {"name": "a slab, for the crystal as relaxed in r²SCAN", "program": "dft"}, "notes": ["The remaining notes are on the crystal's structure and ground state.", "r²SCAN can choose the wrong magnetic order, or give one to a crystal that really has none."], "caution": "The crystal's structure or ground state is in some doubt; see the notes after the results.", "structure": {"cell": {"a": 5.992, "b": 8.985, "c": 9.774, "alpha": 94.9, "beta": 107.94, "gamma": 99.59}, "sites": [["Ga", "2i", 0.0596, 0.6888, 0.2755], ["Ga", "2i", 0.21, 0.6187, 0.6129], ["Ga", "2i", 0.4395, 0.3114, 0.7236], ["V", "1a", 0, 0, 0], ["V", "1d", 0.5, 0, 0], ["V", "2i", 0.0671, 0.9701, 0.6509], ["V", "2i", 0.1368, 0.646, 0.9484], ["V", "2i", 0.2874, 0.3787, 0.3851], ["V", "2i", 0.3666, 0.3529, 0.0521], ["V", "2i", 0.4327, 0.0303, 0.3498], ["O", "2i", 0.0075, 0.2406, 0.3903], ["O", "2i", 0.0601, 0.3998, 0.9182], ["O", "2i", 0.0833, 0.5438, 0.4001], ["O", "2i", 0.115, 0.0224, 0.2179], ["O", "2i", 0.1465, 0.1981, 0.6934], ["O", "2i", 0.1873, 0.3781, 0.1843], ["O", "2i", 0.2056, 0.8466, 0.9886], ["O", "2i", 0.2496, -0.0002, 0.4992], ["O", "2i", 0.2919, 0.1514, 0.0105], ["O", "2i", 0.3161, 0.6259, 0.8179], ["O", "2i", 0.3539, 0.8013, 0.3069], ["O", "2i", 0.3854, 0.978, 0.7819], ["O", "2i", 0.4117, 0.4585, 0.6003], ["O", "2i", 0.4413, 0.6002, 0.0826], ["O", "2i", 0.4956, 0.7595, 0.6091]], "relaxed_in": "r²SCAN", "starting_structure": "a calculated one from the Materials Project"}, "ground_state": {"method": "r²SCAN", "program": "dft", "energy_above_hull_meV_per_atom": 11, "magnetic_order": "antiferromagnetic"}, "notes_on_the_results": {"notes": ["The slab of (0 0 1) gave no values. A run needed more time or memory than it was given.", "The remaining notes are on the crystal's structure and ground state.", "Without a U, the gap in r²SCAN of a compound with moments on an open d shell can be several times too narrow."]}, "run_times": {"this_calculation": ["The learned potential PET-OMat, first guess at the structure, which DFT may not use (96 atoms): 17 s on 4 vCPUs (AMD EPYC).", "The learned potential PET-OMat, screening and relaxations of candidate slabs, 5 runs: from 12 s (at most 96 atoms) to 15 min (at most 200 atoms, 6 faces) on 16 vCPUs (AMD EPYC), summing to 31 min.", "r²SCAN single point, 6 runs (spin-polarised, cell with vacuum): from 11 min (288 atoms, 10 k-points) to 52 min (288 atoms, 30 k-points) on 32 vCPUs, summing to 2.4 h.", "r²SCAN single point, 9 runs (spin-polarised): from 92 s (96 atoms, 40 k-points) to 18 min (288 atoms, 10 k-points, cell with vacuum) on 16 vCPUs (AMD EPYC), summing to 68 min.", "r²SCAN single point, out of memory, 3 runs (288 atoms, spin-polarised, cell with vacuum): from 22 s (40 k-points) to 54 s (30 k-points) on 16 vCPUs (AMD EPYC), summing to 1.8 min.", "r²SCAN relaxation in a fixed cell, 5 runs (spin-polarised, cell with vacuum): from 7.4 min (96 atoms, 8 k-points, 14 steps) to 25 min (192 atoms, 8 k-points, 10 steps) on 16 vCPUs (AMD EPYC), summing to 77 min.", "r²SCAN relaxation in a fixed cell, 6 runs (spin-polarised, cell with vacuum): from 11 min (192 atoms, 21 k-points, 6 steps) to 30 min (288 atoms, 21 k-points, 7 steps) on 32 vCPUs, summing to 2.0 h.", "r²SCAN single point with band energies, 3 runs (spin-polarised): from 19 s (96 atoms, 6 k-points, bands at 1 k-point) to 24 min (288 atoms, 10 k-points, bands at 14 k-points, cell with vacuum) on 16 vCPUs (AMD EPYC), summing to 25 min.", "HSE06 single point with band energies, 2 runs (96 atoms, 6 k-points, bands at 3 k-points, spin-polarised): 2.8 to 4.5 min each on 32 vCPUs.", "PBEsol+U single point, 2 runs (96 atoms, 3 k-points, spin-polarised): 15 to 21 s each on 16 vCPUs (AMD EPYC).", "PBEsol+U search for the lowest filling of the orbitals (96 atoms, 3 k-points, spin-polarised, light settings): 12 min on 16 vCPUs (AMD EPYC).", "HSE06 single point (96 atoms, 8 k-points, spin-polarised, cell with vacuum): 19 min on 32 vCPUs (AMD EPYC).", "Together these used 215 vCPU-hours."]}}